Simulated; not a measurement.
{"formula": "Rh2GaAl", "space_group": "Pmma", "property": "electric field gradients and quadrupole couplings", "method": {"name": "r²SCAN", "program": "dft", "known_error": "In our tests on 74 crystals, 83 quadrupole couplings of various elements lay typically 10% from the measured ones, and within 25% four times in five, though small ones can be far off."}, "notes": ["The gradients are for atoms at rest. Vzz is the tensor's principal value of largest size. A coupling is the size of eQVzz/h, for the isotope's tabulated quadrupole moment Q (Stone, IAEA, INDC(NDS)-0833, 2021). A site's number counts its element's sites in the structure's order."], "caution": "Some of these results are doubtful; see the notes after them.", "values": {"sites": {"Rh1": {"Vzz_1e21_V_per_m2": null}, "Rh2": {"Vzz_1e21_V_per_m2": null}, "Ga": {"Vzz_1e21_V_per_m2": -0.71, "asymmetry": 0.15, "isotope": "69Ga", "quadrupole_coupling_size_MHz": 2.95, "highest_NQR_line_MHz": 1.48}, "Al": {"Vzz_1e21_V_per_m2": 0.16, "asymmetry": 0.86, "Vzz_axis": "along a", "isotope": "27Al", "quadrupole_coupling_size_MHz": 0.575, "highest_NQR_line_MHz": 0.156}}}, "structure": {"cell": {"a": 4.222, "b": 2.989, "c": 8.466}, "sites": [["Rh", "2e", 0.25, 0, 0.1234], ["Rh", "2e", 0.25, 0, 0.6263], ["Ga", "2f", 0.25, 0.5, 0.3727], ["Al", "2f", 0.25, 0.5, 0.8765]], "relaxed_in": "r²SCAN", "starting_structure": "a calculated one from the Alexandria database"}, "ground_state": {"method": "r²SCAN", "program": "dft", "energy_above_hull_meV_per_atom": 0, "magnetic_order": "none"}, "notes_on_the_results": {"notes": ["In 10²¹ V/m², Vzz comes out as +0.18 (asymmetry 0.59) at Rh1 and −0.11 (asymmetry 0.81) at Rh2. That isn't given as a value, since it changes much with the k-points.", "By Löwdin's projections, Al's p orbital along the axis of Vzz holds 0.71 electrons, and the two across it 0.72 each on average. These counts move charge from anions to cations, so they compare only between sites with like neighbours, and to about 0.03 electron. In our tests an imbalance of under 0.2 electron followed the gradient poorly.", "At Ga, a coarser mesh of k-points may change the gradient by up to a quarter, or by 0.04 × 10²¹ V/m² where it is small.", "Where the asymmetry is near 1, Vzz's sign and axis say little."]}, "run_times": {"this_property": ["r²SCAN single point with electric field gradients, 2 runs (8 atoms): 6 s (1,728 k-points) and 27 s (3,640 k-points) on 16 vCPUs.", "r²SCAN single point (8 atoms, 840 k-points): 24 s on 4 vCPUs (Intel Xeon).", "Together these used 10 vCPU-minutes."]}}